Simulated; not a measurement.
{"formula": "Ca2Hf3S8", "space_group": "C2/m", "property": "band gap", "method": {"name": "HSE06, without phonons or spin–orbit coupling, but for the values that name the coupling", "program": "dft", "known_error": "In our tests on 150 semiconductors to which it gave 1 to 4 eV, HSE06 missed the measured gap by 0.3 eV on average, and was up to about 1 eV too narrow in ionic ones."}, "notes": ["HSE06's band edges were sought on its k-mesh, at points where the ground state's bands lie at or near their edges, and where its own levels pointed to a narrower gap. So a place that symmetry doesn't fix is usually taken from those bands, and is only rough.", "The change that spin–orbit coupling makes to the gap is from HSE06 made self-consistent with it.", "Coordinates of k are in the reciprocal axes of the conventional cell."], "structure": {"cell": {"a": 13.799, "b": 7.497, "c": 6.39, "beta": 108.93}, "sites": [["Ca", "4i", 0.2614, 0, 0.8394], ["Hf", "2a", 0, 0, 0], ["Hf", "4h", 0, 0.2636, 0.5], ["S", "4i", 0.1072, 0, 0.4069], ["S", "4i", 0.3875, 0, 0.5629], ["S", "8j", 0.1108, 0.2336, 0.9029]], "relaxed_in": "r²SCAN", "starting_structure": "a calculated one from the Alexandria database"}, "values": {"band_gap_eV": 2.45, "gap_type": "indirect", "valence_top_at": "near k = (0, 0.44, 0)", "conduction_bottom_at": "zone-boundary point k = (0, 0, 0.5)", "least_direct_gap_eV": 2.62, "least_direct_gap_at": "Γ", "band_gap_with_spin_orbit_eV": 2.43, "least_direct_gap_with_spin_orbit_eV": 2.59}, "ground_state": {"method": "r²SCAN", "program": "dft", "energy_above_hull_meV_per_atom": 21, "band_gap_eV": 1.9, "band_gap_with_spin_orbit_eV": 1.89, "magnetic_order": "none"}, "run_times": {"this_property": ["HSE06 single point with band energies, 2 runs (13 atoms): 22 s (16 k-points, bands at 3 k-points) and 33 s (32 k-points, bands at 9 k-points) on 16 vCPUs (AMD EPYC).", "HSE06+SOC single point with band energies (13 atoms, 16 k-points, bands at 3 k-points): 92 s on 32 vCPUs (AMD EPYC).", "Together these used 64 vCPU-minutes."]}}